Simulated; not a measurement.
{"formula": "ZrPt2Al4", "space_group": "Pnma", "property": "plasma frequency and Fermi velocity", "method": {"name": "r²SCAN", "program": "The DFT code and BoltzTraP2 26.3.1", "known_error": "In our tests on 28 metals, its plasma frequencies missed the measured ones by 13% in the median and were mostly too high, most of all in the magnets Fe and FeSn, at 1.7 and 2.6 times the measured."}, "notes": ["BoltzTraP2 interpolated the bands from 588 irreducible k-points. The sums over the Fermi surface are at 300 K, without spin–orbit coupling. The plasma frequency is Drude's, unscreened. All electrons are taken to have one mean free path λ, which isn't calculated. Correlations that make electrons heavier are left out."], "structure": {"cell": {"a": 16.778, "b": 4.171, "c": 6.614}, "sites": [["Zr", "4c", 0.1408, 0.25, 0.0099], ["Pt", "4c", 0.2157, 0.25, 0.5348], ["Pt", "4c", 0.4632, 0.25, 0.7451], ["Al", "4c", 0.0675, 0.25, 0.4794], ["Al", "4c", 0.3061, 0.25, 0.2357], ["Al", "4c", 0.3156, 0.25, 0.8237], ["Al", "4c", 0.4654, 0.25, 0.3609]], "relaxed_in": "r²SCAN", "starting_structure": "a calculated one from the Alexandria database"}, "values": {"plasma_frequency_eV": 3.43, "rms_fermi_velocity_1e5_m_per_s": 4.23, "resistivity_times_mean_free_path_1e-16_ohm_m2": 19.2, "lowest_plasma_frequency_eV": 1.62, "highest_plasma_frequency_eV": 5.19, "resistivity_times_mean_free_path_along_best_axis_1e-16_ohm_m2": 9.12, "resistivity_times_mean_free_path_along_worst_axis_1e-16_ohm_m2": 60.8}, "ground_state": {"method": "r²SCAN", "program": "dft", "energy_above_hull_meV_per_atom": 32, "magnetic_order": "none"}, "notes_on_the_results": {"notes": ["The plasma frequency is 5.19 eV along b, 2.41 along c and 1.62 along a, with a root mean square of 3.43. On their own k-mesh, these sums have 0.42 states per eV and atom at the Fermi level.", "The resistivity times λ is 9.12 × 10⁻¹⁶ Ω m² along b, 33.2 along c and 60.8 along a, with a harmonic mean of 19.2."]}, "run_times": {"this_property": ["r²SCAN single point with band energies, 7 runs (28 atoms, 100 k-points): from 32 s (bands at 96 k-points) to 1.8 min (bands at 320 k-points) on 16 vCPUs, summing to 8.4 min.", "BoltzTraP2, band interpolation and Boltzmann transport, 4 runs (28 atoms): from 3 s (12 bands, 42 irreducible k-points) to 5 s (13 bands, 224 irreducible k-points) on 4 vCPUs (AMD EPYC), summing to 15 s.", "Together these used 2.3 vCPU-hours."]}}